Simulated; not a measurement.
{"formula": "Nb2WSi6", "space_group": "C222", "property": "optical response and colour of a metal", "method": {"name": "r²SCAN", "program": "dft", "known_error": "In our tests on 21 metals, its reflectance near 633 nm missed the measured one by 4 percentage points in the median, but by 19 to 28 in copper, TiN and AuAl₂, and in an earlier test by 38 in VN."}, "notes": ["The spectrum is that of independent particles, without local fields or spin–orbit coupling. The free electrons' damping isn't calculated, but taken as 0.1 eV. The transitions between bands are smeared by 0.1 eV, and their lifetimes, which would smooth peaks and dips, are left out.", "A reflectance is a flat surface's at normal incidence, and the colour is that of its mirror reflection in daylight. They and ε are means over polarisations. The film is free-standing and has that mean ε, and the sunlight is AM1.5G. The sphere is far smaller than the wavelength, and a value for a range is a mean over photon energy.", "The lowest plasmon is taken as the first energy at which ε₁ rises through zero with an ε₂ under 2, or under 5 if that zero is sharp. The strongest peak of energy loss can lie far higher. Over 8 eV ε₁ often grazes zero, so the plasmon can be many eV wide, and another zero could have counted. Its energy hasn't been tested against measurement."], "structure": {"cell": {"a": 4.718, "b": 8.244, "c": 6.534}, "sites": [["Nb", "4k", 0.25, 0.25, 0.6668], ["W", "2a", 0, 0, 0], ["Si", "4g", 0, 0.3396, 0], ["Si", "8l", 0.2395, 0.4215, 0.3315]], "relaxed_in": "r²SCAN", "starting_structure": "a calculated one from the Alexandria database"}, "values": {"unscreened_plasma_energy_of_free_electrons_eV": 2.82, "least_unscreened_plasma_energy_over_polarisations_eV": 2.24, "polarisation_of_plasmon_and_onset": "along c", "lowest_plasmon_eV": 21.05, "interband_onset_eV": null, "reflectance_percent": {"450 nm": 53, "550 nm": 53, "633 nm": 52, "650 nm": 52}, "permittivity_at_633_nm": {"ε1": 25, "ε2": 21}, "interband_ε2": {"0.5 eV": 44, "0.75 eV": 21, "1 eV": 12, "1.25 eV": 6.4, "1.5 eV": 10, "2 eV": 21, "3 eV": 22, "5 eV": 21}, "colour_CIELAB": {"L*": 77, "a*": 0, "b*": 0, "C*": 0}, "sunlight_absorbed_by_an_opaque_piece_percent": 51, "daylight_through_a_10_nm_film_percent": 16, "width_of_hyperbolic_range_eV": 0.0, "absorption_of_a_small_sphere_in_water_um2_per_um3": {"400 to 700 nm": 6.5, "700 to 1350 nm": 2.6}, "mean_interband_ε2_from_800_to_2500_nm": 17}, "ground_state": {"method": "r²SCAN", "program": "dft", "energy_above_hull_meV_per_atom": 22, "magnetic_order": "none"}, "notes_on_the_results": {"notes": ["The free electrons' plasma energy is 2.82 eV (2.6 along a, 2.2 along b and 3.5 along c). The plasmon is given for light polarised along c, where the crystal conducts best. That polarisation's ε₁ first rises through zero at 0.88 eV, but with an ε₂ of 9.2 that is too damped to count as a plasmon. The lowest zero that is sharp, or has little loss, is the plasmon at 21.05 eV.", "Up to 8 eV, the mean ε₂ of the transitions between bands has local peaks of 44 at 0.5 eV and 25 at 2.6 eV. For light polarised along c, the ε₂ of the transitions between bands is already over 1 at 0.3 eV, the lowest energy that is looked at, so no onset is given. A clear window, in which it stays under 1 just above the plasmon, is looked for only where the plasmon lies under 5 eV.", "At 633 nm, depending on the polarisation, it reflects 50% along a, 53% along b and 53% along c, a contrast of 3 points.", "Between 0.5 and 5 eV, a small sphere of it in water absorbs with its most prominent peak at 0.88 eV, where its cross-section for each volume is 5.4 μm² per μm³ and ε is −0.31 + 9.4i for the polarisation that absorbs most. By 5 eV that cross-section has risen further, to 23. The sphere's plasmon needs ε₁ near −3.5 and a small ε₂.", "From 0.3 eV, the lowest energy that is looked at, to 0.88 eV, ε₁ is negative for one polarisation and positive for another, and that is the widest of several such stretches. But to count as hyperbolic it has to be larger in size than ε₂ in both, and no such range is 0.05 eV wide. Within that stretch it comes nearest at 0.40 eV, where ε is 17 + 62i along a, 24 + 40i along b and −24 + 42i along c."]}, "run_times": {"this_property": ["r²SCAN single point with independent-particle optics (9 atoms, 480 k-points, 240-point k-mesh for the optics, 88 bands, k·p interpolation between the k-points): 73 s on 4 vCPUs (AMD EPYC)."]}}